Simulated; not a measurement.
{"formula": "In2USnCl8", "space_group": "P-1", "property": "band gap", "method": {"name": "HSE06, without phonons or spin–orbit coupling", "program": "dft", "known_error": "We have no test on such magnets, and in our tests on four magnetic dioxides of actinides HSE06 missed the measured gap by 0.3 eV on average."}, "notes": ["The least direct gap is taken within one spin.", "Spin–orbit coupling, which is left out, splits a partly filled f shell, and may change this gap markedly.", "Coordinates of k are in the reciprocal axes of the conventional cell.", "The remaining notes are on the crystal's structure and ground state.", "A partly filled 5f shell has several states in r²SCAN, and a calculation can end in one that is up to 0.1 eV per atom above the lowest, with another gap and another ranking of the magnetic orders. In our tests against measurement, r²SCAN bound uranium's fluorides and chlorides too strongly, by 0.06 to 0.24 eV per atom, and most at its highest valences.", "The ground state's moments on uranium are the spins alone, without the orbital moments that spin–orbit coupling brings. The real moments on uranium, and their order, may be quite different, or they may vanish.", "r²SCAN puts the filled 5f levels of uranium too high and the empty ones too low, so the real gap may be much wider than r²SCAN's, as it was by 1.5 to 2 eV in our tests of three dioxides.", "r²SCAN+rVV10 can choose the wrong magnetic order, or give one to a crystal that really has none."], "caution": "The crystal's structure or ground state is in some doubt; see the notes after the results.", "values": {"band_gap_eV": 2.37, "gap_type": "indirect", "valence_top_at": "zone-boundary point k = (0.5, −0.5, 0.5)", "conduction_bottom_at": "zone-boundary point k = (0.5, 0, 0)", "least_direct_gap_eV": 2.41, "least_direct_gap_at": "zone-boundary point k = (0.5, −0.5, 0.5)", "band_gap_with_spin_orbit_eV": null}, "structure": {"cell": {"a": 6.125, "b": 8.387, "c": 7.813, "alpha": 105.15, "beta": 89.14, "gamma": 109.95}, "sites": [["In", "2i", 0.3616, 0.7044, 0.4941], ["U", "1a", 0, 0, 0], ["Sn", "1c", 0, 0.5, 0], ["Cl", "2i", 0.1293, 0.4328, 0.6552], ["Cl", "2i", 0.1446, 0.9687, 0.686], ["Cl", "2i", 0.2883, 0.8607, 0.1007], ["Cl", "2i", 0.2884, 0.3361, 0.1175]], "relaxed_in": "r²SCAN+rVV10", "starting_structure": "a calculated one from the Alexandria database"}, "ground_state": {"method": "r²SCAN+rVV10", "program": "dft", "energy_above_hull_meV_per_atom": 85, "band_gap_eV": 1.13, "band_gap_with_spin_orbit_eV": 0.96, "magnetic_order": "ferromagnetic", "kind_of_order_is_decided_in_this_method": false}, "notes_on_the_results": {"notes": ["Both edges belong to the majority spin.", "HSE06 with spin–orbit coupling isn't set up here for magnets. The change that the coupling makes in r²SCAN+rVV10 would leave a gap of 2.20 eV, but what it does to this partly filled shell there needn't hold in HSE06.", "The remaining notes are on the crystal's structure and ground state.", "The crystal's relaxation moved far from the starting structure.", "The magnetic order is undecided, since the lowest states are too close to rank with confidence."]}, "run_times": {"this_property": ["HSE06 single point with band energies, 2 runs (12 atoms, 24 k-points, bands at 5 k-points, spin-polarised): 14 to 29 min each on 16 vCPUs (Intel Xeon).", "PBEsol+U single point, 2 runs (12 atoms, 8 k-points, spin-polarised): 19 s to 2.3 min each on 4 vCPUs (Intel Xeon).", "PBEsol+U search for the lowest filling of the orbitals (12 atoms, 8 k-points, spin-polarised, light settings): 2.6 min on 4 vCPUs (Intel Xeon).", "Together these used 12 vCPU-hours."]}}